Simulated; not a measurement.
{"property": "adsorption energy", "adsorbate": "AlEt3", "adsorbate_name": "triethylaluminium", "adsorbate_formula": "C6H15Al", "surface": "bare Ir(111)", "series": ["Adsorption of compounds of Al on bare Ir(111), changing the ligands", "Adsorption of AlEt3 on the close-packed faces of bare metals, changing the metal"], "definition": "The energy of the slab with one adsorbate, less those of the relaxed clean slab and the free adsorbate, so that a negative one means binding. It has no zero-point, thermal or spin–orbit term.", "method": "Plane-wave PAW DFT, with a dipole correction and Gaussian smearing of 0.2 eV, extrapolated to none. r²SCAN+rVV10 relaxed the slabs at a cutoff of 570 eV with a shifted 2×2 mesh, and their energies are single points with a shifted 3×3 mesh. rev-vdW-DF2 and vdW-DF2 each relaxed the lowest structure and its references again, with no search of its own (so a looser form may be lower in it) and with the slab scaled to its own lattice, at 510 eV (570 for vdW-DF2). The free adsorbate is in a box, at Γ with 0.01 eV of smearing, relaxed from a conformer that the learned potential OrbMol chose. The DFT code's cutoffs are the middle of a smooth edge, and its single points have its search for lower electronic states. The slab's runs have no spin.", "slab": "The slab was cut from the bulk crystal, with 4 atomic layers. The lowest 2 are held at the bulk's places. Its cell has 64 Ir, and one adsorbate on one side, which is 0.98 per nm².", "search": "The learned potential PET-MAD with D3 and another learned potential proposed poses from 240 starts and 48 further moves. DFT took a few steps in 9 trials, and went on to relax 4. The search was for the whole molecule, and didn't look for its reactions, whose products may lie much lower. Starts were put in contact, so a barrier may lie between the gas and a structure here.", "known_errors": "Against 16 measured energies of NH₃ and small organic molecules on Cu, Ag, Au and Pt, r²SCAN+rVV10 failed our check. It missed them by 0.22 eV on average (31% of their mean), always binding too strongly, and changes between like cases by 0.22 eV (42%). The other methods' errors in the energies were 11% in rev-vdW-DF2, 34% in vdW-DF2 and 55% in RPBE (4 cases). None of those adsorbates had Al. Against the RPA on its own structures, on Cu, Ru, Mo and TiN, r²SCAN+rVV10 bound molecules more strongly by 0.42 eV on average (44%, in 38 cases), and atoms and radicals by 0.45 eV (12%, in 17). rev-vdW-DF2 did so by 21% and 13%. In 70 random cases, two searches that were at least as thorough as this one differed by over 0.05 eV in five (by up to 1.2 eV, or about 50%), and in a sixth only one of them found a minimum with the molecule whole. So a lower structure is missed in a few per cent or more. In 25 cases, 1.3 to 2 times the area moved the energy by 0.02 eV on average (1%), and 0.19 at most. On ten metallic faces two more held layers moved CO's and O's energies by 0.06 eV on average (2%), and by 0.13 at most. ", "notes": ["The energies count from a single molecule, but its vapour can be largely dimers or larger clusters, from which it would bind less strongly."], "doubts": ["Some of these results are doubtful; see the notes after them."], "adsorption_energy_eV": {"r²SCAN+rVV10": -3.4, "rev-vdW-DF2": -2.87, "vdW-DF2": null}, "why_null": {"vdW-DF2": "It didn't keep this form in that functional. It is split into C2H5Al (bonded to the surface's Ir) and 2 × C2H5 (bonded to the surface's Ir). Within the adsorbate 2 Al–C bonds opened."}, "agreement": "The 2 functionals agree on the sign. They span 0.53 eV, or 16% of r²SCAN+rVV10's value.", "in_r²SCAN+rVV10": {"geometry": {"about": "A bond here is a distance within 0.4 Å of the sum of two covalent radii, or 0.3 Å with H.", "binding": "Its Al is bonded to 3 Ir of the surface; 2 of its C are each bonded to 1 Ir of the surface.", "bonds_to_the_surface": {"adsorbate Al (which had bonds to 3 C) to surface Ir": {"ang": [2.43, 2.53, 2.54], "bond_index_ICOBI": [0.47, 0.32, 0.31]}, "adsorbate C (which had bonds to 1 C, 2 H and 1 Al) to surface Ir": {"ang": [2.19, 2.19], "bond_index_ICOBI": [0.54, 0.54]}}, "height_of_its_lowest_Al_over_the_outermost_Ir_ang": 2.0, "its_most_changed_bonds_free_and_adsorbed_ang": {"Al–C": [[1.963, 2.377], [1.963, 2.359], [1.963, 1.972]], "C–H": [[1.099, 1.113], [1.099, 1.109], [1.093, 1.101], [1.094, 1.1]], "C–C": [[1.534, 1.521], [1.534, 1.521], [1.534, 1.533]]}, "angles_free_and_adsorbed_deg": {"at its bonded Al": [[119.9, 120.0, 120.1], [98.7, 100.4, 101.4]]}, "largest_move_in_the_slab_but_for_H_ang": {"Ir": 0.23}, "shortest_distance_to_its_periodic_images_ang": 3.05}, "parts_of_the_energy_eV": {"straining_the_slab": 0.59, "straining_the_adsorbate": 3.85, "between_its_periodic_images_without_the_slab": -0.02, "joining_the_two_in_those_shapes": -7.82}, "rVV10's_term_within_the_whole_eV": -0.93, "bader_charges_e": {"net_on_the_adsorbate's_atoms": 1.01, "at_its_closest_bonds_before_and_after": {"adsorbate Al (which had bonds to 3 C)": [2.32, 2.31], "adsorbate C (which had bonds to 1 C, 2 H and 1 Al)": [-0.7, -0.26], "surface Ir": [-0.07, -0.54]}}, "dipole_of_the_free_adsorbate_debye": 0.01, "work_function_clean_and_covered_eV": [5.63, 4.47], "d_band_centre_of_the_clean_site_from_the_fermi_level_eV": {"Ir": -2.32}, "other_relaxed_structures": [{"binding": "Its Al is bonded to 3 Ir of the surface; 2 of its C are each bonded to 1 Ir of the surface.", "closest_bonds": ["adsorbate Al (which had bonds to 3 C) to surface Ir, 2.42 Å", "adsorbate Al (which had bonds to 3 C) to surface Ir, 2.53 Å"], "energy_from_the_same_zero_eV": -3.3}, {"binding": "It is split into C4H10Al (bonded to the surface's Ir) and C2H5 (bonded to the surface's Ir). Within the adsorbate 1 Al–C bond opened.", "energy_from_the_same_zero_eV": -2.87}], "structure": {"about": "In Å, from the slab's nearest atom, with z along the outward normal.", "cell_ang": [[10.844, 0.0, 0.0], [-5.422, 9.391, 0.0], [0.0, 0.0, 28.0]], "adsorbate": ["Al 1.64 0.66 1.81", "C 2.49 3.65 2.74", "C 1.28 2.97 2.13", "H 2.71 4.59 2.20", "H 2.31 3.91 3.79", "H 3.40 3.04 2.68", "H 0.42 3.65 2.13", "H 0.92 2.22 2.87", "C 3.36 -1.07 3.50", "C 2.42 0.14 3.54", "H 4.21 -0.88 2.84", "H 3.76 -1.31 4.49", "H 2.86 -1.96 3.12", "H 1.61 -0.03 4.26", "H 2.97 1.01 3.92", "C -0.51 -1.46 2.78", "C -0.59 -0.10 2.10", "H 0.49 -1.88 2.79", "H -0.87 -1.40 3.81", "H -1.15 -2.19 2.25", "H -0.20 0.67 2.80", "H -1.64 0.23 2.06"], "nearest_atoms_of_the_slab": ["Ir 0.00 0.00 0.00", "Ir 1.42 2.44 0.01", "Ir 2.84 0.00 -0.20", "Ir 2.79 4.74 -0.23", "Ir -1.30 -2.34 -0.23", "Ir -2.68 0.03 -0.23", "Ir 0.05 4.76 -0.23", "Ir 4.16 2.38 -0.21", "Ir -1.32 2.40 -0.22", "Ir 1.43 -2.34 -0.21", "Ir 4.14 -2.31 -0.22", "Ir 5.49 0.03 -0.22", "Ir 5.49 4.72 -0.22", "Ir 1.42 7.08 -0.22"]}}, "as_the_other_functionals_relaxed_it": {"rev-vdW-DF2": {"lattice_longer_by_percent": 0.6, "bond_from_its_Al_to_Ir_ang": 2.44}}, "orbital_levels_from_the_vacuum_eV": {"about": "An empty level within 1.2 eV of the vacuum is left out.", "r²SCAN+rVV10": {"free_adsorbate": {"highest_filled": -5.91}}}, "notes_on_the_results": {"doubts": ["It counts as whole, but has 2 Al–C bonds stretched by over 18%, and so has gone part of the way to a reaction."]}, "runs_below": "They are those on the slab with its adsorbate, and any that ran out of memory. The references' had like inputs, and are left out with their warnings. The first steps were stopped after six on purpose, which the DFT code can call a failure.", "run_times": ["relaxations with a learned potential, and not DFT (86 atoms): 70 s on one shared H100.", "search for poses with the learned potential PET-MAD-S 1.6.0 and D3 (86 atoms): 1,268 s on 16 vCPUs (AMD EPYC).", "r²SCAN+rVV10 first steps from several poses in the DFT code, 3 runs (86 atoms): 315 to 1,693 s each on 8 vCPUs (AMD EPYC, Intel Xeon).", "r²SCAN+rVV10 relaxation, 3 runs (86 atoms): 497 to 1,553 s each on 8 vCPUs (Intel Xeon).", "r²SCAN+rVV10 single point, 3 runs (86 atoms): 375 to 883 s each on 8 vCPUs (AMD EPYC, Intel Xeon).", "rev-vdW-DF2 relaxation (86 atoms): 552 s on 8 vCPUs (AMD EPYC).", "rev-vdW-DF2 single point (86 atoms): 190 s on 8 vCPUs (Intel Xeon).", "vdW-DF2 relaxation (86 atoms): 348 s on 8 vCPUs (AMD EPYC).", "vdW-DF2 single point (86 atoms): 146 s on 8 vCPUs (AMD EPYC)."]}